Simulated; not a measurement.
{"formula": "Mg3In3Sn", "space_group": "P6_3/m", "property": "electric field gradients and quadrupole couplings", "method": {"name": "r²SCAN", "program": "dft", "known_error": "In our tests on 74 crystals, 83 quadrupole couplings of various elements lay typically 10% from the measured ones, and within 25% four times in five, though small ones can be far off."}, "notes": ["The gradients are for atoms at rest. Vzz is the tensor's principal value of largest size. A coupling is the size of eQVzz/h, for the isotope's tabulated quadrupole moment Q (Stone, IAEA, INDC(NDS)-0833, 2021).", "Spin–orbit coupling is left out, which can move the gradients at and beside In and Sn. In our tests it moved some heavy elements' by next to nothing, and Bi's in Bi₂Se₃ by over half."], "caution": "Some of these results are doubtful; see the notes after them.", "values": {"sites": {"Mg": {"Vzz_1e21_V_per_m2": -0.24, "asymmetry": 0.84, "isotope": "25Mg", "quadrupole_coupling_size_MHz": 1.17, "highest_NQR_line_MHz": 0.318}, "In": {"Vzz_1e21_V_per_m2": -6.97, "asymmetry": 0.15, "Vzz_axis": "at right angles to c", "isotope": "115In", "quadrupole_coupling_size_MHz": 130, "highest_NQR_line_MHz": 21.6}, "Sn": {"Vzz_1e21_V_per_m2": 8.15, "asymmetry": 0.0}}}, "structure": {"cell": {"a": 8.414, "c": 5.53}, "sites": [["Mg", "6h", 0.0478, 0.24, 0.25], ["In", "6h", 0.4632, 0.3651, 0.25], ["Sn", "2c", "1/3", "2/3", 0.25]], "relaxed_in": "r²SCAN", "starting_structure": "a calculated one from the Alexandria database"}, "ground_state": {"method": "r²SCAN", "program": "dft", "energy_above_hull_meV_per_atom": 142, "magnetic_order": "none"}, "notes_on_the_results": {"notes": ["At In, a coarser mesh of k-points changes the gradient by 5%.", "Among the atoms of In, Vzz lies along 3 different directions.", "By Löwdin's projections, In's p orbital along the axis of Vzz holds 0.97 electrons, and the two across it 0.69 each on average. These counts move charge from anions to cations, so they compare only between sites with like neighbours, and to about 0.03 electron. In our tests such counts followed large changes of a gradient, but not always those of about 10%.", "At Mg and Sn, a coarser mesh of k-points may change the gradient by up to a quarter, or by 0.04 × 10²¹ V/m² where it is small.", "Where the asymmetry is near 1, Vzz's sign and axis say little."]}, "run_times": {"this_property": ["r²SCAN single point with electric field gradients, 2 runs (14 atoms): 11 s (324 k-points) and 19 s (768 k-points) on 16 vCPUs (Intel Xeon).", "r²SCAN single point (14 atoms, 324 k-points): 13 s on 16 vCPUs (Intel Xeon).", "Together these used 11 vCPU-minutes."]}}